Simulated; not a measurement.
{"step": "Ta(NH3)Cp2* → TaCp2* + NH3*", "abbreviations": {"Cp": "cyclopentadienyl, C5H5"}, "face": "ε-TaN(10-11)", "about": "Part of a network of reactions for the thermal atomic layer deposition of TaN on itself. The slab was cut from the crystal at rev-vdW-DF2's lattice (a = 5.210, c = 2.913 Å), and is 9.2 Å thick, with its lowest 58% of atoms held and N outermost. In rev-vdW-DF2 it had the lowest surface energy of 12 endings with the film's own formula, of 4 low-index faces that aren't polar, each in its smallest cell. In rev-vdW-DF2's tests of this slab with Cl, CO and an adatom, a finer k-mesh than the energies' moved an energy of adsorption by up to 0.02 eV (0.7%), a wider cell (where the site was the same) by 0.006 eV (0.3%), and more held layers by 0.03 eV (1.1%), where the percentages are of those energies' mean size. Vibrations are taken on a rigid slab, so by the reduced mass the stretch of a bond to one of its N, other than H's, can be a quarter or more too low. The film is taken to be this form of the crystal, though it may grow in another, or be amorphous.", "method": "Plane-wave PAW DFT in our DFT code. rev-vdW-DF2 made the structures and vibrations, from starts that learned potentials proposed, and r²SCAN+rVV10, optB88-vdW and RPBE are single points on those structures. optB88-vdW is close kin to rev-vdW-DF2, so their agreement shows little, and RPBE has no dispersion, so it binds large fragments too weakly. A star marks what is adsorbed. Each fragment is alone in its cell on a clean face, where a film that grows is crowded and rough. Energies are electronic, with no zero-point energy unless they say so. The slab is Ta84N84, with its lowest 98 atoms held, in a cell of 1.96 nm² by 27.5 Å, with a dipole correction. Its k-mesh is 2×2 shifted for structures and 2×2 shifted for energies, which are extrapolated from a Gaussian smearing of 0.2 eV. Each energy had a search for lower electronic states. rev-vdW-DF2's also tested for a magnet, and the other methods have spin only where it found one. Wavenumbers are with the slab held still, so by the reduced mass the stretch of a bond to one of its atoms is too low, by up to about half where that atom is much the lighter. Reactants and products are each at their lowest found, and apart, from runs that aren't among those timed here. Atoms count as bonded within 1.22 times the sum of their covalent radii plus 0.1 Å, and hollows of different stacking aren't told apart.", "search": "The learned potential PET-MAD began 18 scans and 40 guesses with the bonds half made, and refined the lowest, which it also tried at 24 other places. Another learned potential climbed from 32 copies of the lowest tops. DFT tried 3 of the lowest paths, and a lower one may exist. Moves between sites and conformers are taken to be faster than the step. One calculator jumped between all these structures, which is the likely cause of any warning on its trajectory's energy.", "known_errors": ["Against 15 barriers of small molecules on Ru, Rh, Ir and NiAl, derived from measurements (three are those of functionals that match molecular beams, one of them RPBE), the mean absolute error was 0.41 eV (46% of the mean size) in rev-vdW-DF2, 0.50 (55%) in r²SCAN+rVV10, 0.35 (39%) in optB88-vdW and 0.16 (18%) in RPBE. On average rev-vdW-DF2 put the 7 from the gas 0.56 eV (77%) too low, the 5 splittings on the surface 0.29 eV (31%) too low and the 3 recombinations 0.28 eV (22%) too high. In rev-vdW-DF2, 29 differences between them of over 0.2 eV (0.87 on average) were 58% off, and 86% had the right sign. So rev-vdW-DF2 missed our pass mark (0.2 eV and 25%, with differences under 50% off and 85% right in sign). RPBE met it. Trends between faces are barely tested. No measured case had a halogen, a precursor or a large ligand, or was on Mo or a silicide.", "In all 26 whole reactions that were checked against tabulated enthalpies (of metal halides, carbonyls and RuO₄), all four methods put the way from the gaseous precursor to the film too far uphill, by a mean 1.6 to 1.9 eV a molecule (47% to 57% of the mean size). Their spread doesn't show this error, and how it's shared among the steps is unknown.", "A random 162 steps were searched again on PET-MAD alone, about three times as hard and from another seed. In rev-vdW-DF2 its top was over 0.1 eV lower (about 14% of a typical barrier) in 24, and that much higher in 11. Only 10 of the lower ones were converged saddles that lead to the products, and those were at most 0.5 eV lower.", "As a test of the program alone, VASP made r²SCAN+rVV10 single points on the same structures for 1099 steps of smaller fragments without spin. Its barriers differed from our DFT code's by a mean 0.004 eV (0.6% of their mean size), and by at most 0.03."], "outcome": "The top is a saddle that was converged on DFT's forces, with a negative curvature along its mode. DFT relaxations from its two sides gave the structures before and after it. Those could stop at 0.05 eV/Å, so either may be a shelf and no true minimum.", "top_above_the_reactants_eV": {"rev-vdW-DF2": 0.74, "r²SCAN+rVV10": 0.82, "optB88-vdW": 0.62, "RPBE": 0.33, "range": "0.49 eV, 78% of their mean size (0.20 eV without RPBE)"}, "reaction_energy_eV": {"rev-vdW-DF2": -1.23, "r²SCAN+rVV10": -1.2, "optB88-vdW": -1.28, "RPBE": -1.83, "range": "0.63 eV, 45% of their mean size (0.08 eV without RPBE)", "signs": "agree"}, "rates": {"about": "By transition-state theory, at kT/h over the highest in free energy of the top and the two sides, with no tunnelling, diffusion or count of equivalent paths. Where two fragments meet, a constant is per site, and is to be multiplied by both coverages. The adsorbate's atoms vibrate harmonically on a rigid slab, with imaginary modes and those under 50 cm⁻¹ raised to that, which understates the entropy of what is loosely bound.", "°C": [200, 300, 400], "forward": {"rev-vdW-DF2_zero_point_change_to_the_top_eV": -0.01, "rev-vdW-DF2_prefactor_over_the_top_at_300_°C_per_s": "1.2e+14", "log10_rate_constant_per_s": {"rev-vdW-DF2": [6.2, 7.6, 8.7], "r²SCAN+rVV10": [5.4, 7.0, 8.1], "optB88-vdW": [7.5, 8.7, 9.6], "RPBE": [10.6, 11.3, 11.8], "range": [5.2, 4.3, 3.7], "range_without_RPBE": [2.1, 1.7, 1.5]}}, "backward": {"rev-vdW-DF2_zero_point_change_to_the_top_eV": -0.19, "rev-vdW-DF2_prefactor_over_the_top_at_300_°C_per_s": "2.6e+13", "log10_rate_constant_per_s": {"rev-vdW-DF2": [-5.6, -2.2, 0.2], "r²SCAN+rVV10": [-6.1, -2.6, -0.1], "optB88-vdW": [-4.9, -1.6, 0.7], "RPBE": [-7.5, -3.8, -1.1], "range": [2.6, 2.2, 1.8], "range_without_RPBE": [1.2, 1.0, 0.8]}}}, "in_rev-vdW-DF2": {"apart": {"Ta(NH3)Cp2*": "Ta to 2 N and 4 Ta; C to 2 Ta (×2); C to 1 Ta (×4); C to 3 Ta; H to 1 Ta (×2)", "TaCp2*": "Ta to 2 N and 4 Ta; C to 1 Ta (×2); C to 1 N and 2 Ta; C to 2 Ta (×2)", "NH3*": "N to 1 Ta"}, "along_the_path": {"before": {"eV_against_the_top_on_the_structures_mesh": -0.74, "parting_Ta1–N22_Å": 2.37, "bonded": "Ta to 2 N and 4 Ta; C to 2 Ta; C to 1 Ta (×4); C to 3 Ta"}, "top": {"eV_against_the_top_on_the_structures_mesh": 0.0, "parting_Ta1–N22_Å": 3.4, "bonded": "Ta to 2 N and 4 Ta; C to 2 Ta; C to 1 Ta (×3); C to 3 Ta; N to 1 Ta"}, "after": {"eV_against_the_top_on_the_structures_mesh": -1.22, "parting_Ta1–N22_Å": 5.61, "bonded": "Ta to 2 N and 4 Ta; C to 2 Ta; C to 1 Ta (×3); C to 3 Ta; N to 1 Ta"}}, "at_the_top": {"bonds_to_the_slab_Å": {"Ta1–N(s)": [1.96, 2.13], "Ta1–Ta(s)": [2.82, 2.9, 2.92, 3.55], "C2–Ta(s)": [2.36, 2.42], "C4–Ta(s)": [2.31], "C8–Ta(s)": [2.39], "C10–Ta(s)": [2.42, 2.67, 2.75], "C20–Ta(s)": [2.41], "N22–Ta(s)": [2.47]}, "own_bonds_Å": {"Ta1–C4": 2.42, "C2–C4": 1.55, "Ta1–C6": 2.12, "C4–C6": 1.5, "Ta1–C8": 2.34, "C6–C8": 1.52, "C2–C10": 1.52, "C8–C10": 1.51, "Ta1–C14": 2.78, "C12–C14": 1.42, "C14–C16": 1.42, "C16–C18": 1.4, "C12–C20": 1.43, "C18–C20": 1.46}, "bader_charge_e": -0.78, "bader_charges_e": {"Ta1": 1.6, "C2": -0.42, "C4": -0.41, "C6": -0.34, "C8": -0.36, "C10": -0.37, "C12": -0.08, "C14": -0.17, "C16": -0.04, "C18": -0.18, "C20": -0.29, "N22": -1.1}, "work_function_eV": {"clean": 4.27, "with_it": 3.69}, "d_band_centre_of_the_bonded_atoms_when_clean_eV": 0.92, "largest_move_of_a_slab_atom_Å": 0.21, "wavenumbers_cm-1": "85i 55 63 90 106 138 142 154 157 173 178 207 224 240 244 294 338 385 431 442 531 550 581 588 608 646 670 677 700 734 752 791 806 807 831 839 861 869 889 901 951 960 962 988 988 1033 1035 1040 1087 1112 1135 1146 1164 1201 1218 1255 1301 1348 1388 1421 1552 1577 2692 2990 3004 3014 3017 3029 3055 3078 3092 3136 3210 3323 3385", "structure_Å": "Ta1 0.00 0.00 1.01; C2 3.18 1.11 0.98; H3 4.02 1.66 1.41; C4 1.85 1.38 1.72; H5 1.80 2.34 2.26; C6 1.48 0.16 2.51; H7 1.63 0.13 3.60; C8 2.05 -0.94 1.63; H9 2.10 -1.95 2.04; C10 3.28 -0.40 0.94; H11 4.21 -0.82 1.39; C12 -3.07 -0.10 2.37; H13 -3.15 0.95 2.63; C14 -2.00 -0.97 2.68; H15 -1.14 -0.73 3.31; C16 -2.39 -2.29 2.29; H17 -1.80 -3.19 2.45; C18 -3.66 -2.23 1.72; H19 -4.34 -3.08 1.65; C20 -4.12 -0.85 1.75; H21 -5.18 -0.59 1.87; N22 -1.57 2.96 1.58; H23 -1.29 2.25 2.27; H24 -0.88 3.73 1.63; H25 -2.49 3.30 1.88; Ta(s) -1.53 -0.84 -1.33; Ta(s) -1.90 2.39 -0.80; Ta(s) 1.78 -1.35 -0.71; N(s) -0.43 0.99 -0.83; Ta(s) 1.53 1.96 -0.49; N(s) -0.23 -1.72 0.09; Ta(s) 4.22 1.03 -1.21; Ta(s) 5.09 -1.70 -0.54; Ta(s) -4.13 0.14 -0.45"}}, "notes": ["Whatever has over nine atoms other than H is in a wider cell than the rest. Each energy is taken against its own cell's clean slab."], "run_times": ["a search for a fragment's poses with the learned potential PET-MAD (193 atoms): 2,457 s on 16 vCPUs (AMD EPYC).", "a search for a step's saddles with the learned potential PET-MAD (193 atoms): 3,196 s on 16 vCPUs (Intel Xeon).", "rev-vdW-DF2 search for a saddle and its ends in our DFT code, with the learned potential PET-MAD choosing the steps (193 atoms): 23,180 s on 16 vCPUs (AMD EPYC).", "rev-vdW-DF2 relaxation of a slab in our DFT code (168 atoms): 202 s on 16 vCPUs (Intel Xeon).", "a run of our DFT code that needed more memory, 2 runs (168 to 193 atoms): 312 to 407 s each on 16 vCPUs (AMD EPYC).", "rev-vdW-DF2 single point on a slab in our DFT code, with a search for lower electronic states, 2 runs (168 to 193 atoms): 592 to 890 s each on 32 vCPUs (AMD EPYC).", "r²SCAN+rVV10 single point on a slab in our DFT code, with a search for lower electronic states, 2 runs (168 to 193 atoms): 477 to 1,000 s each on 16 vCPUs (AMD EPYC, Intel Xeon).", "optB88-vdW single point on a slab in our DFT code, with a search for lower electronic states, 2 runs (168 to 193 atoms): 496 to 561 s each on 16 vCPUs (Intel Xeon).", "RPBE single point on a slab in our DFT code, with a search for lower electronic states, 2 runs (168 to 193 atoms): 203 to 431 s each on 16 vCPUs (AMD EPYC, Intel Xeon).", "rev-vdW-DF2 single point on a slab in our DFT code, with a search for lower electronic states (168 atoms): 192 s on 16 vCPUs (AMD EPYC).", "searches for saddles and their ends with a learned potential, and not DFT (193 atoms): 45 s on one shared H100.", "rev-vdW-DF2 force constants of an adsorbate by finite differences in our DFT code, 5 runs (193 atoms): 3,264 to 15,368 s each on 16 vCPUs (AMD EPYC, Intel Xeon)."]}